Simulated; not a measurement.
{"formula": "Sr3LaNb3O12", "space_group": "R3", "property": "infrared spectrum", "method": {"name": "r²SCAN, from the harmonic vibrations at Γ and the Born charges", "program": "dft", "known_error": "In our tests of r²SCAN on 200 measured infrared and Raman lines of 41 crystals, half of the frequencies were within 1.6% and nine in ten within 7%, soft ones worst, but no intensity was compared with a measurement."}, "notes": ["By symmetry, the optical modes are 18A + 18E, seen in both Raman and infrared spectra.", "Only a few kinds of bond are examined in naming a mode's motion, so it may also stretch others.", "The lines are at their harmonic, transverse frequencies. Stability away from Γ wasn't calculated. Intensities are areas, averaged over directions and for a mole of the formula as it's written. A relative one has the largest as 100. Brackets give the direction of the field that is absorbed. Only the main shares of the kinetic energy are given.", "The remaining notes are on the crystal's structure and ground state.", "In a wide-gap oxide of Ti, V, Nb, Ta, Mo or W, the gap in r²SCAN is typically 0 to 15% below the measured edge of absorption, by our tests."], "structure": {"cell": {"a": 5.673, "c": 27.304}, "sites": [["Sr", "3a", 0, 0, 0], ["Sr", "3a", 0, 0, 0.145], ["Sr", "3a", 0, 0, 0.4266], ["La", "3a", 0, 0, 0.5721], ["Nb", "3a", 0, 0, 0.287], ["Nb", "3a", 0, 0, 0.7101], ["Nb", "3a", 0, 0, 0.8619], ["O", "9b", 0.0002, 0.4361, 0.5783], ["O", "9b", 0.0019, 0.4358, 0.4064], ["O", "9b", 0.0042, 0.5666, 0.1663], ["O", "9b", 0.1161, 0.7796, 0.3236]], "relaxed_in": "r²SCAN", "starting_structure": "a calculated one from the Materials Project"}, "values": {"infrared_active_lines": 36, "strongest_line_cm-1": 214, "its_intensity_km_per_mol": 3216, "total_intensity_km_per_mol": 23441, "highest_polar_longitudinal_frequency_cm-1": 841, "lines": [{"frequency_cm-1": 78, "symmetry": "E (⊥ c)", "relative_intensity": 66, "raman_active": true, "kinetic_energy": "O 59%, Sr 25%"}, {"frequency_cm-1": 85, "symmetry": "E (⊥ c)", "relative_intensity": 5, "raman_active": true, "kinetic_energy": "O 64%"}, {"frequency_cm-1": 100, "symmetry": "A (∥ c)", "relative_intensity": 0, "raman_active": true, "kinetic_energy": "Sr 50%, La 42%"}, {"frequency_cm-1": 111, "symmetry": "A (∥ c)", "relative_intensity": 9, "raman_active": true, "kinetic_energy": "Sr 40%, Nb 28%, La 17%"}, {"frequency_cm-1": 123, "symmetry": "A (∥ c)", "relative_intensity": 4, "raman_active": true, "kinetic_energy": "Sr 73%, La 16%"}, {"frequency_cm-1": 124, "symmetry": "E (⊥ c)", "relative_intensity": 11, "raman_active": true, "kinetic_energy": "O 39%, Sr 30%, La 20%"}, {"frequency_cm-1": 130, "symmetry": "A (∥ c)", "relative_intensity": 10, "raman_active": true, "kinetic_energy": "Sr 89%"}, {"frequency_cm-1": 133, "symmetry": "E (⊥ c)", "relative_intensity": 44, "raman_active": true, "kinetic_energy": "Sr 55%, O 23%, La 17%"}, {"frequency_cm-1": 162, "symmetry": "E (⊥ c)", "relative_intensity": 0, "raman_active": true, "kinetic_energy": "Sr 77%"}, {"frequency_cm-1": 183, "symmetry": "E (⊥ c)", "relative_intensity": 22, "raman_active": true, "kinetic_energy": "Sr 40%, Nb 28%, O 25%"}, {"frequency_cm-1": 191, "symmetry": "E (⊥ c)", "relative_intensity": 3, "raman_active": true, "kinetic_energy": "Nb 41%, O 27%, Sr 24%"}, {"frequency_cm-1": 192, "symmetry": "A (∥ c)", "relative_intensity": 0, "raman_active": true, "kinetic_energy": "Nb 47%, O 43%"}, {"frequency_cm-1": 214, "symmetry": "E (⊥ c)", "relative_intensity": 100, "raman_active": true, "kinetic_energy": "O 66%, Nb 29%"}, {"frequency_cm-1": 222, "symmetry": "A (∥ c)", "relative_intensity": 0, "raman_active": true, "kinetic_energy": "O 73%, Nb 27%"}, {"frequency_cm-1": 244, "symmetry": "E (⊥ c)", "relative_intensity": 21, "raman_active": true, "kinetic_energy": "O 90%"}, {"frequency_cm-1": 249, "symmetry": "A (∥ c)", "relative_intensity": 5, "raman_active": true, "kinetic_energy": "O 69%, Nb 29%"}, {"frequency_cm-1": 265, "symmetry": "A (∥ c)", "relative_intensity": 3, "raman_active": true, "kinetic_energy": "O 68%, Nb 32%"}, {"frequency_cm-1": 281, "symmetry": "E (⊥ c)", "relative_intensity": 60, "raman_active": true, "kinetic_energy": "O 80%, Nb 20%"}, {"frequency_cm-1": 282, "symmetry": "A (∥ c)", "relative_intensity": 0, "raman_active": true, "kinetic_energy": "O 80%, Nb 20%"}, {"frequency_cm-1": 300, "symmetry": "A (∥ c)", "relative_intensity": 51, "raman_active": true, "kinetic_energy": "O 66%, Nb 32%"}, {"frequency_cm-1": 308, "symmetry": "E (⊥ c)", "relative_intensity": 15, "raman_active": true, "kinetic_energy": "O 50%, Nb 48%"}, {"frequency_cm-1": 337, "symmetry": "A (∥ c)", "relative_intensity": 4, "raman_active": true, "kinetic_energy": "O 94%"}, {"frequency_cm-1": 346, "symmetry": "E (⊥ c)", "relative_intensity": 4, "raman_active": true, "kinetic_energy": "O 87%"}, {"frequency_cm-1": 395, "symmetry": "A (∥ c)", "relative_intensity": 4, "raman_active": true, "kinetic_energy": "O 95%"}, {"frequency_cm-1": 397, "symmetry": "E (⊥ c)", "relative_intensity": 4, "raman_active": true, "kinetic_energy": "O 94%"}, {"frequency_cm-1": 412, "symmetry": "A (∥ c)", "relative_intensity": 1, "raman_active": true, "kinetic_energy": "O 95%"}, {"frequency_cm-1": 434, "symmetry": "E (⊥ c)", "relative_intensity": 1, "raman_active": true, "kinetic_energy": "O 99%"}, {"frequency_cm-1": 444, "symmetry": "A (∥ c)", "relative_intensity": 0, "raman_active": true, "kinetic_energy": "O 88%"}, {"frequency_cm-1": 541, "symmetry": "E (⊥ c)", "relative_intensity": 30, "raman_active": true, "kinetic_energy": "O 99%", "motion": "stretches Nb–O"}, {"frequency_cm-1": 561, "symmetry": "E (⊥ c)", "relative_intensity": 66, "raman_active": true, "kinetic_energy": "O 98%", "motion": "stretches Nb–O"}, {"frequency_cm-1": 578, "symmetry": "A (∥ c)", "relative_intensity": 75, "raman_active": true, "kinetic_energy": "O 90%", "motion": "stretches Nb–O"}, {"frequency_cm-1": 643, "symmetry": "E (⊥ c)", "relative_intensity": 44, "raman_active": true, "kinetic_energy": "O 85%", "motion": "stretches Nb–O"}, {"frequency_cm-1": 675, "symmetry": "E (⊥ c)", "relative_intensity": 61, "raman_active": true, "kinetic_energy": "O 83%, Nb 17%", "motion": "stretches Nb–O"}, {"frequency_cm-1": 779, "symmetry": "A (∥ c)", "relative_intensity": 2, "raman_active": true, "kinetic_energy": "O 94%", "motion": "stretches Nb–O"}, {"frequency_cm-1": 811, "symmetry": "A (∥ c)", "relative_intensity": 2, "raman_active": true, "kinetic_energy": "O 97%", "motion": "stretches Nb–O"}, {"frequency_cm-1": 839, "symmetry": "A (∥ c)", "relative_intensity": 0, "raman_active": true, "kinetic_energy": "O 97%", "motion": "stretches Nb–O"}]}, "ground_state": {"method": "r²SCAN", "program": "dft", "energy_above_hull_meV_per_atom": 5, "magnetic_order": "none"}, "notes_on_the_results": {"notes": ["The Born charges, as means over directions and each element's atoms, are 2.75 for Sr, 4.11 for La, 6.30 for Nb and −2.61 for O. A line's dipole needn't follow from the mean Born charges, since their principal values run from 1.99 to 3.23 for Sr, from 2.94 to 4.70 for La, from 4.59 to 7.86 for Nb and from −4.93 to −1.37 for O."]}, "run_times": {"this_property": ["r²SCAN DFPT Γ-point phonons, permittivity and Born charges with their ground state (19 atoms, 32 k-points, further k-points of its own for the field's response): 38 s on 16 vCPUs (AMD EPYC).", "r²SCAN DFPT Γ-point phonons with their ground state (19 atoms, 196 k-points): 1.9 min on 16 vCPUs (AMD EPYC).", "Together these used 40 vCPU-minutes."]}}